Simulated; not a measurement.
{"formula": "YCo4B", "space_group": "P6/mmm", "property": "surface energy and work function", "of": {"face": "(1 0 -1 0)", "terminations": ["Y2Co2, with CoB at 1.45 Å beneath it as cut", "CoB, with 4 Co at 0.74 Å beneath it as cut"]}, "method": {"name": "r²SCAN on a slab", "program": "dft", "known_error": "In our r²SCAN tests on four faces of Fe and Ni, work functions were 0.25 to 1.0 eV too low, and Fe's mean surface energy matched measurement; other magnets' are untested."}, "notes": ["The slab was started in the crystal's magnetic order, and no other was tried at the face.", "The surface stress is rough: in our test on one face of a metal, it went from 0.8 to 1.9 N/m with the mesh and the thickness.", "The moments are sizes, for each element's outermost atoms, however deep those lie. Each is within a sphere whose radius is about 0.4 of its atom's shortest bond, so a change in that bond at the face changes the value by that alone.", "The cut breaks 32.6 Y–Co (2.83 to 3.18 Å), 20.8 Co–Co (2.42 to 2.89 Å), 8.9 Y–B (2.85 to 2.92 Å) and 5.9 Co–B (2.04 Å) bonds per nm², for the two new faces together.", "The slab's two sides differ, so its energy and stress are their means, and any pair of numbers is in the order of the terminations.", "The slab is bare and stoichiometric. A learned potential (PET-OMat) chose its cut and starting positions, from which r²SCAN relaxed it, with its middle held. A reconstruction may have been missed, and no other thickness was tried.", "The remaining notes are on the crystal's structure and ground state.", "r²SCAN puts the magnetic metals Cr, Fe and Co too low in energy beside many of their compounds, so one that has been made can seem unstable, most of all where that element is among its competing phases.", "r²SCAN can give a metal moments that are too large, or that the real one lacks, and can choose the wrong order."], "caution": "The crystal's structure or ground state is in some doubt; see the notes after the results.", "structure": {"cell": {"a": 5.023, "c": 6.759}, "sites": [["Y", "1a", 0, 0, 0], ["Y", "1b", 0, 0, 0.5], ["Co", "2c", "1/3", "2/3", 0], ["Co", "6i", 0.5, 0, 0.2859], ["B", "2d", "1/3", "2/3", 0.5]], "relaxed_in": "r²SCAN", "starting_structure": "a measured one from the Crystallography Open Database", "slab": {"atoms": 36, "thickness_A": 13.1, "surface_cell": {"a": 4.99, "b": 6.76, "gamma": 90.0}}}, "values": {"mean_surface_energy_J_per_m2": 2.14, "work_function_eV": [3.69, 5.09], "mean_tensile_surface_stress_averaged_over_directions_N_per_m": 1.8, "outer_atoms_move_out_from_slab_middle_A": [{"Y": {"least": -0.13, "greatest": 0.03}, "Co": -0.04}, {"B": -0.02, "Co": -0.25}], "moment_within_spheres_of_topmost_atoms_μB": [{"Co": 1.58}, {"Co": 2.1}], "their_moment_within_spheres_in_the_crystal_μB": [{"Co": 1.07}, {"Co": 1.92}]}, "ground_state": {"method": "r²SCAN", "program": "dft", "energy_above_hull_meV_per_atom": 57, "magnetic_order": "ferromagnetic", "kind_of_order_is_decided_in_this_method": false}, "notes_on_the_results": {"notes": ["The remaining notes are on the crystal's structure and ground state.", "The magnetic order is undecided, since no other order was obtained on this structure.", "A distortion to a lower symmetry strains the crystal by up to 1.4% and shifts atoms by up to 0.03 Å, which is averaged out in the structure that is given."]}, "run_times": {"this_property": ["The learned potential PET-OMat, first guess at the structure, which DFT may not use (12 atoms): 12 s on 4 vCPUs (AMD EPYC).", "The learned potential PET-OMat, screening and relaxations of candidate slabs, 3 runs (at most 96 atoms): from 70 s (1 face) to 3.8 min (12 faces) on 16 vCPUs, summing to 6.3 min.", "r²SCAN relaxation in a fixed cell, 4 runs (spin-polarised, cell with vacuum): from 75 s (24 atoms, 64 k-points, 5 steps) to 7.1 min (72 atoms, 24 k-points, 5 steps) on 16 vCPUs (AMD EPYC), summing to 18 min.", "r²SCAN single point, 8 runs (spin-polarised): from 33 s (12 atoms, 1,210 k-points) to 8.8 min (72 atoms, 44 k-points, cell with vacuum) on 16 vCPUs (AMD EPYC), summing to 21 min.", "Together these used 12 vCPU-hours.", "These runs were for 4 cuts of its faces together."]}}